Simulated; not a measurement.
{"formula": "Ce4O4Br3Cl", "space_group": "Amm2", "property": "refractive index and optical absorption", "method": {"name": "r²SCAN+rVV10 by independent particles, moved to HSE06's gap, without excitons, local fields, phonons or spin–orbit coupling", "program": "dft", "known_error": "We have no test on magnets, and in our tests on 54 other crystals with direct gaps over 1.2 eV, it missed the refractive index measured below the gap by 3% on average."}, "notes": ["Spin–orbit coupling, which is left out, splits a partly filled f shell, and may change the gap and this spectrum markedly.", "The onsets share the error of HSE06's gap. We have no test on such magnets, and in our tests on 44 magnetic insulators of 3d metals HSE06 missed the measured gap by 0.7 eV on average.", "The remaining notes are on the crystal's structure and ground state.", "r²SCAN leaves the 4f electron of trivalent Ce at the Fermi level, which can make an insulator a metal. A partly filled 4f shell has several states in r²SCAN, and a calculation can end in one that is up to 0.1 eV per atom above the lowest.", "Beside the open 4f shell of trivalent Ce, Eu or Yb, the gap in r²SCAN+rVV10 usually opens at the 4f levels, and was 4 to 8 times too narrow in our tests on five oxides.", "r²SCAN+rVV10 can choose the wrong magnetic order, or give one to a crystal that really has none."], "caution": "Some of these results are doubtful; see the notes after them.", "values": {"refractive_index_at_long_wavelengths": 1.95, "electronic_permittivity": 3.8, "refractive_index_at_589_nm": 1.98, "refractive_index_at_589_nm_by_polarisation": {"along a": 2.0, "along b": 1.99, "along c": 1.95}, "birefringence_at_long_wavelengths": 0.04, "birefringence_at_589_nm": 0.043, "abbe_number": 45, "onset_of_direct_absorption_at_1_per_μm_eV": 3.63, "onset_above_band_gap_eV": 0.4, "onset_of_direct_absorption_at_10_per_μm_eV": 7.04, "direct_absorption_at_589_nm_per_μm": 0, "efficiency_of_an_ideal_solar_cell_0.5_μm_thick_by_direct_absorption_percent": 1.1}, "structure": {"cell": {"a": 4.084, "b": 8.156, "c": 14.548}, "sites": [["Ce", "2a", 0, 0, 0], ["Ce", "2a", 0, 0, 0.4961], ["Ce", "4e", 0.5, 0.2463, 0.6615], ["O", "2b", 0.5, 0, 0.0816], ["O", "2b", 0.5, 0, 0.5756], ["O", "4d", 0, 0.2482, 0.5795], ["Br", "2a", 0, 0, 0.2619], ["Br", "4e", 0.5, 0.2414, 0.8947], ["Cl", "2a", 0, 0, 0.7514]], "relaxed_in": "r²SCAN+rVV10", "starting_structure": "a guess, made by putting other elements into another crystal's structure, and relaxing or resizing it with learned potentials"}, "ground_state": {"method": "r²SCAN+rVV10", "program": "dft", "energy_above_hull_meV_per_atom": 4, "magnetic_order": "ferromagnetic", "kind_of_order_is_decided_in_this_method": false}, "notes_on_the_results": {"notes": ["Every transition is moved up by 2.80 eV, which makes the least direct gap 3.26 eV, as in HSE06. The band gap in HSE06 is 3.23 eV, and without phonons nothing is absorbed between the two.", "The transition across r²SCAN+rVV10's least direct gap, at Γ, is forbidden or nearly so: its Kane energy 2|p|²/m is under 0.01 eV. No transition at that point up to 3.0 eV higher has a mean Kane energy of 1 eV.", "Direct absorption that is under 1 per μm, but can still matter in a thick piece, begins at the least direct gap of 3.26 eV.", "Some polarisation reaches 1 per μm at 3.48 eV, and at 3.66 eV all of them do, a spread of 0.18 eV. By axis, it is first reached at 3.48 eV along a, 3.57 eV along b and 3.66 eV along c.", "Up to 10 eV, the mean ε₂, smoothed by 0.1 eV, has peaks of 0.25 at 3.9 eV, 0.29 at 5.7 eV and 3.8 at 8.2 eV.", "The shift exceeds the gap that it corrects, so the strength of the absorption near the edge is uncertain. Where that absorption is strong, the index is uncertain too, even at long wavelengths. In a magnet one shift for all transitions is crude, and those within an ion's own shell, which colour many such crystals, are missing. r²SCAN+rVV10 misplaces the f levels of Ce, so the transitions from or to them are unreliable.", "The remaining notes are on the crystal's structure and ground state.", "The crystal's strongest bonds, judged by their lengths, formed layers before its relaxation, and now form a three-dimensional network.", "The magnetic order is undecided, since the runs disagree on how the lowest states rank.", "The magnetic order is in doubt, since the runs that ranked the orders may have filled the orbitals differently."]}, "run_times": {"this_property": ["HSE06 single point with band energies, with its SCF unconverged (12 atoms, 32 k-points, bands at 2 k-points, spin-polarised): 66 s on 16 vCPUs (Intel Xeon).", "HSE06 single point with band energies (12 atoms, 32 k-points, bands at 2 k-points, spin-polarised): 7.6 min on 16 vCPUs (Intel Xeon).", "r²SCAN+rVV10 single point with independent-particle optics, 2 runs (12 atoms, 168 k-points, spin-polarised): 12 min (1 k-point for the optics, 64 empty bands) and 20 min (95 empty bands, k·p interpolation between the k-points) on 16 vCPUs (Intel Xeon).", "Together these used 11 vCPU-hours."]}}